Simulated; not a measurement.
{"formula": "Zn2Te3O8", "space_group": "C2/c", "property": "point defect", "of": {"defect": "Te on Zn's site"}, "method": {"name": "r²SCAN supercell at one k-point, searched from several starting structures in PBEsol, corrected for its size, and set against HSE06's band edges", "program": "VASP 6.6.1, with our DFT code for the band edges and the permittivity, and pydefect 0.10.1 for the correction", "known_error": "This sort of defect wasn't checked systematically, but donors' levels deeper than 0.1 eV were 0.4 eV from measured ones on average, and anion vacancies' 0.6 eV; formation energies were 0.5 eV off for Schottky and Frenkel pairs, nearly all in halides, and a like calculation of neutral oxygen vacancies was 0.8 eV off."}, "notes": ["Charges from +4 to −4 were calculated, in a supercell of 78 atoms whose images lie 10.0 Å apart. There, at one mean-value k-point, away from Γ, VASP relaxed 38 defect structures with PBEsol, and then, with r²SCAN, the best at each charge that the defect held. A relaxation stops, often at its first step in the second functional, once it is predicted to gain under 4 meV more in the first or 8 meV in the second, and that gain is counted. One that runs out of steps may have up to 50 meV left. The size correction (after Kumagai and Oba) uses a static permittivity of 10 to 29 by axis.", "The remaining notes are on the crystal's structure and ground state.", "The gap in r²SCAN is typically 20 to 30% too narrow, by our tests."], "caution": "Some of these results are doubtful; see the notes after them.", "structure": {"cell": {"a": 12.696, "b": 5.192, "c": 11.833, "beta": 99.71}, "sites": [["Zn", "8f", 0.2275, 0.2197, 0.3427], ["Te", "4e", 0, 0.8664, 0.25], ["Te", "8f", 0.1368, 0.2035, 0.0534], ["O", "8f", 0.0815, 0.0908, 0.3545], ["O", "8f", 0.1133, 0.1037, 0.6411], ["O", "8f", 0.1971, 0.388, 0.1863], ["O", "8f", 0.2355, 0.5179, 0.4624]], "relaxed_in": "r²SCAN", "starting_structure": "a measured one from the Crystallography Open Database"}, "values": {"host_band_gap_eV": 4.75, "stable_charges": [2, 0, -2], "further_charges_may_be_stable": true, "transition_levels": [{"charges": "+2/0", "above_valence_band_eV": 2.55, "below_conduction_band_eV": 2.21}, {"charges": "0/-2", "above_valence_band_eV": 2.85, "below_conduction_band_eV": 1.9}], "formation_energy_with_fermi_level_at_valence_band_top_eV": {"+2": -3.06, "+1": 0.32, "0": 2.03, "-1": 5.04, "-2": 7.73}, "formation_energy_with_fermi_level_in_mid_gap_eV": 1.69, "growth_for_these_energies": {"favours_the_defect": "most", "chemical_potentials_from_elements_at_0_K_eV": {"Te": 0.0, "Zn": -1.97}, "in_equilibrium_with": ["elemental Te", "solid TeO₂ from the Materials Project"]}, "opposite_growth": {"chemical_potentials_from_elements_at_0_K_eV": {"Te": -1.05, "Zn": -2.34}, "in_equilibrium_with": ["O₂ gas at 1000 K and 1 bar", "solid Zn₃TeO₆ from the Materials Project"], "adds_to_formation_energy_eV": 0.69}, "capture_of_a_carrier": {"charge_before": -2, "captures": "hole", "zero_phonon_line_eV": 2.68, "relaxation_energy_eV": 0.75, "mean_phonon_energy_meV": 49, "huang_rhys_factor": 15.3, "classical_barrier_to_nonradiative_capture_eV": 1.25, "emission_peak_if_radiative_eV": 1.93, "emission_width_at_300_K_eV": 0.52}}, "ground_state": {"method": "r²SCAN", "program": "our DFT code", "energy_above_hull_meV_per_atom": 0, "magnetic_order": "none"}, "notes_on_the_results": {"notes": ["Aligned by the mean electrostatic potential, HSE06's valence-band top lies 0.59 eV below r²SCAN's, and its conduction-band bottom 0.30 eV above r²SCAN's, whose gap is 3.87 eV with the supercell's settings. These values leave out spin–orbit coupling, which narrows the ground state's gap by 0.03 eV. Unless it is said below, a deep level stays put while those edges move, so its depth changes by that edge's shift.", "The level (+2/0) takes more than one electron at once (negative U), and there the charge +1 lies 0.83 eV higher. The level (0/−2) takes more than one electron at once (negative U), and there the charge −1 lies 0.16 eV higher.", "At a charge of +4, it has 6 O at 1.90 to 2.06 Å, where Zn had 5 O at 2.00 to 2.20 Å. At a charge of +2, it has 4 O at 1.96 to 2.17 Å, where Zn had 5 O at 2.00 to 2.20 Å (of which 1 O is now 2.44 Å away). At a charge of 0, it has 2 O at 1.89 to 1.99 Å, where Zn had 5 O at 2.00 to 2.20 Å (of which 3 O are now 2.42 to 2.96 Å away), and lies 0.8 Å off the site, and one O atom has moved 1.6 Å off its site. At a charge of −2, it has 1 O at 1.97 Å, where Zn had 5 O at 2.00 to 2.20 Å (of which 4 O are now 2.56 to 3.38 Å away), and lies 1.2 Å off the site, and one O atom has moved 1.8 Å off its site. At a charge of −4, it has 2 O at 1.95 to 2.08 Å, where Zn had 5 O at 2.00 to 2.20 Å (of which 3 O are now 2.76 to 3.51 Å away), and lies 1.2 Å off the site, and one O atom has moved 1.8 Å off its site.", "At a charge of −2 the defect can capture a hole from the valence-band top, which frees 2.68 eV. The atoms then move, by 3.3 amu^½ Å in mass-weighted distance, and give 0.75 eV to phonons, so the emission peaks at 1.93 eV. Of that relaxation, 0.26 eV is the correction for the cell's size, mostly for the ions' polarisation beyond it. The motion and its forces are only those within the cell. By the forces that set off that motion, the phonons' mean energy is 49 meV, and so the Huang–Rhys factor is 15. That makes the band 0.45 eV wide at half its height in the cold, and 0.52 eV at 300 K. The two states' parabolas cross 1.2 eV up, which is the classical barrier to capture without light. Any error in HSE06's gap passes into these energies. This capture is at the level (−1/−2), 2.68 eV above the valence-band top and 2.07 eV below the conduction-band bottom. That isn't among the levels above, since the state at a charge of −1 misses being stable by 0.16 eV where it comes nearest. In that state, with one unpaired electron and 40% of the atoms' spin on one Te, it has 1 O at 1.91 Å, where Zn had 5 O at 2.00 to 2.20 Å (of which 4 O are now 2.48 to 3.22 Å away), and lies 1.0 Å off the site, and one O atom has moved 1.7 Å off its site. Stiff modes rule the phonons' mean energy, so the Huang–Rhys factor is a lower bound. The hole is taken from its band's edge, though by this method it first traps itself in this crystal, by 0.67 eV, which would lower the zero-phonon line by as much. In our tests in GaN, this method's emission peaks were 0.15 to 0.9 eV too low.", "At a charge of +4, but for the move of the valence-band top to HSE06's, holes are bound hardly more deeply than in the perfect crystal, if at all, and may lie on the host. So that charge isn't counted. At a charge of −4, but for the move of the conduction-band bottom to HSE06's, electrons are bound hardly more deeply than in the perfect crystal, if at all, and may lie on the host. So that charge isn't counted. Whether a charge more positive than +2 is stable isn't known, since that turns on an energy that this method can't give. Whether a charge more negative than −2 is stable isn't known, since that turns on an energy that this method can't give.", "These numbers aren't settled, and are only for information. With the Fermi level at the valence-band top, the formation energy came out at −5.74 eV at a charge of +4, −4.02 eV at +3, 12.00 eV at −3 and 15.61 eV at −4. Counted from the valence-band top, the runs put the level (+4/+2) at 1.34 eV and the level (−2/−4) at 3.94 eV.", "O₂ is taken as no richer than at 1000 K and 1 bar, and all else is at 0 K. With the Fermi level less than 1.53 eV above the valence-band top, or less than 0.89 eV below the conduction-band bottom, its energy is below zero, so it would form until it had pushed the Fermi level back.", "Only the nearest neighbours are listed, so longer bonds may be left out. HSE06 often makes so wide a gap too narrow, by a few tenths of an eV or, in the widest, by over 2 eV, so levels may lie further from one edge or both than is given, and one just inside the true gap may be missed. The edges' error also passes into the formation energies of charged states, and of those with a shallow or localised carrier."]}, "run_times": {"this_property": ["Our DFT code, r²SCAN single point (26 atoms, 24 k-points): 10 s on 4 vCPUs (AMD EPYC 9R45).", "Our DFT code, HSE06 single point with band energies (26 atoms, 16 k-points, bands at 4 k-points): 2.2 min on 16 vCPUs (AMD EPYC).", "Our DFT code, r²SCAN single point with band energies (26 atoms, 60 k-points, bands at 4 k-points): 21 s on 4 vCPUs (Intel Xeon 6975P-C).", "Our DFT code, r²SCAN DFPT Γ-point phonons, permittivity and Born charges with their ground state (26 atoms, 24 k-points, further k-points of its own for the field's response): 78 s on 16 vCPUs (Intel Xeon).", "pydefect, finite-size charge corrections, 43 runs: 2 to 4 s each on 4 vCPUs (AMD EPYC), summing to 2.2 min.", "Its runs, timed or not, include those on the perfect crystal, and any on an element, but not those behind its hull of competing phases."]}}